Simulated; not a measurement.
{"formula": "Ni2HfGa", "space_group": "Fm-3m", "property": "relaxed structure and ground state", "method": {"name": "HSEsol", "program": "dft", "in_general": "The crystal is relaxed with density functional theory in a plane-wave PAW code, using HSEsol, a hybrid of PBEsol with a quarter of exact exchange at short range, with spin. DFT starts from a learned potential's guess (PET-MAD or PET-OMat) where that lies near the starting structure, and from the starting structure too where the guess goes far. A few collinear magnetic orders are tried wherever a moment survives, and the relaxation keeps the starting symmetry unless such an order lowers it. All this is at 0 K, for perfectly ordered crystals, without zero-point energy, spin–orbit coupling, a Hubbard U or long-range dispersion forces. Here r²SCAN relaxes each crystal first and searches its magnetic orders. HSEsol then relaxes it again on a coarser k-mesh, and its energy is corrected to the usual mesh by the change that r²SCAN shows between the two. In HSE06, where we tested it, that leaves an error of about 2 meV per atom in an insulator, and up to 20 in a metal. Where both functionals give a crystal no moments and a gap of over 0.15 eV, and r²SCAN shows that the coarser mesh displaces its structure, that is corrected in the same way.", "caveats": ["Elemental Ni's magnetic order and energy are in doubt, since its d orbitals have several states. In our tests in HSE06, a ferromagnet of lower symmetry lay 0.05 eV per atom below the cubic one that was compared.", "HSEsol keeps HSE06's screening length, which HSE06's authors chose partly by its agreement with 13 solids' measured band gaps."]}, "notes": ["HSEsol began from r²SCAN's result, and ran on a coarser k-mesh. Its energy is corrected to the usual mesh by the change that r²SCAN shows between the two, which in a metal leaves it uncertain by 5 to 20 meV per atom.", "Elemental Ni's magnetic order and energy are in doubt, since its d orbitals have several states. In our tests in HSE06, a ferromagnet of lower symmetry lay 0.05 eV per atom below the cubic one that was compared."], "values": {"volume_Å3_per_atom": 13.39, "density_g_per_cm3": 11.34, "formation_energy_eV_per_atom": -0.622, "band_gap_eV": 0.0, "magnetic_order": "ferromagnetic", "net_spin_moment_μB_per_formula_unit": 0.42, "largest_atomic_spin_moment_μB": 0.17}, "structure": {"cell": {"a": 5.983}, "sites": [["Ni", "8c", 0.25, 0.25, 0.25], ["Hf", "4a", 0, 0, 0], ["Ga", "4b", 0.5, 0.5, 0.5]], "relaxed_in": "HSEsol", "starting_structure": "a measured one from the Crystallography Open Database", "before_relaxation": {"space_group": "Fm-3m", "cell": {"a": 6.045}, "sites": [["Ni", "8c", 0.25, 0.25, 0.25], ["Hf", "4a", 0, 0, 0], ["Ga", "4b", 0.5, 0.5, 0.5]]}}, "measured": ["Measured at an unlisted temperature: a = 6.045 Å (Materials Letters 1, 90, 1983; COD 1523077). The relaxed volume is 3.0% smaller."], "notes_on_the_results": {"notes": ["Relaxed Ni₂HfGa: space group Fm-3m, 4 atoms in the primitive cell, 13.39 Å³ per atom, 11.34 g/cm³", "Neighbours: Ni has 4 Ga at 2.59 Å, 4 Hf at 2.59 Å and 6 Ni at 2.99 Å. Hf has 8 Ni at 2.59 Å and 6 Ga at 2.99 Å. Ga has 8 Ni at 2.59 Å and 6 Hf at 2.99 Å.", "Formation energy: −0.622 eV per atom, from ferromagnetic fcc Ni (space group Fm-3m), hcp Hf (space group P6_3/mmc) and α-Ga (space group Cmce).", "Magnetism: ferromagnetic, with a net moment of 0.42 μB per formula unit (μ₀M = 0.091 T). The moments within atomic spheres, whose radii are about 0.4 of each atom's shortest bond and so grow with it, are Ni 0.17 μB. r²SCAN gives smaller moments or none. These came from a start with parallel high spins in HSEsol. Opposed spins of that size weren't tried, so they may lie lower.", "r²SCAN had relaxed the crystal to 13.66 Å³ per atom.", "Band gap (HSEsol): none, so it is a metal."]}, "run_times": {"this_calculation": ["r²SCAN single point, 21 runs: from 4 s (4 atoms, 8×8×8 k-mesh, light settings) to 27 s (8 atoms, 256 k-points, spin-polarised, light settings) on 4 vCPUs, summing to 3.9 min.", "r²SCAN relaxation, 2 runs (4 atoms, 4 steps): 7 s (9×9×9 k-mesh) and 13 s (16×16×16 k-mesh) on 4 vCPUs (AMD EPYC).", "HSEsol single point, 3 runs (4 atoms, 432 k-points): from 24 s to 3.5 min (spin-polarised) on 16 vCPUs, summing to 5.9 min.", "HSEsol relaxation, 2 runs (4 atoms, 432 k-points, 4 steps): 2.0 min and 5.2 min (spin-polarised) on 16 vCPUs (Intel Xeon).", "Together these used 3.8 vCPU-hours."]}}